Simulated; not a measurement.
{"formula": "K4CuV5O15Cl", "space_group": "P4", "property": "Bader charges", "method": {"name": "r²SCAN+U (U = 3 eV on Cu and 1 eV on V), with Bader's analysis of the density", "program": "our DFT code", "known_error": "In our tests on over 100 crystals, our DFT code's and VASP's mean charges of an element differed by 0.01 e in the median, and by about 0.3 e at most, in perchlorates, where our DFT code's match a calculation with all the electrons."}, "notes": ["Sites are numbered by element in the order of the structure's list, and are given only where an element's atoms differ by 0.05 e or more.", "A Bader charge is not an oxidation state: in a salt it's usually smaller, and in an alloy it also counts how the atoms share the space.", "Our own script averages the atoms' charges, and gives any maximum of the density on a bond between two like atoms of a non-metal or metalloid to those atoms.", "The remaining notes are on the crystal's structure and ground state.", "In our tests on ten oxides and oxychlorides of divalent Cu, the gap in r²SCAN with a U missed measured ones by 0.4 eV on average, and was from 1.0 too narrow to 0.4 too wide.", "r²SCAN+U can choose the wrong magnetic order, or give one to a crystal that really has none."], "caution": "The crystal's structure or ground state is in some doubt; see the notes after the results.", "structure": {"cell": {"a": 8.86, "c": 5.453}, "sites": [["K", "4d", 0.1533, 0.3148, 0], ["Cu", "1a", 0, 0, 0.4085], ["V", "1b", 0.5, 0.5, 0.4375], ["V", "4d", 0.1382, 0.6297, 0.4699], ["O", "1b", 0.5, 0.5, 0.7273], ["O", "2c", 0, 0.5, 0.3503], ["O", "4d", 0.0938, 0.8019, 0.3677], ["O", "4d", 0.1396, 0.6217, 0.7691], ["O", "4d", 0.314, 0.5821, 0.345], ["Cl", "1a", 0, 0, 0.8704]], "relaxed_in": "r²SCAN+U (U = 3 eV on Cu and 1 eV on V)", "starting_structure": "a measured one from the Crystallography Open Database"}, "values": {"mean_charges_e": {"K": 0.89, "Cu": 1.32, "V": 2.28, "O": -1.03, "Cl": -0.76}, "charges_of_unlike_sites_e": {"V1": 2.35, "V2": 2.26, "O1": -0.77, "O2": -1.16, "O3": -1.03, "O4": -0.98, "O5": -1.1}, "mean_basin_volumes_Å3": {"K": 20.6, "Cu": 9.5, "V": 7.7, "O": 17.8, "Cl": 29.7}}, "ground_state": {"method": "r²SCAN+U", "program": "our DFT code", "energy_above_hull_meV_per_atom": 0, "magnetic_order": "ferromagnetic", "kind_of_order_is_decided_in_this_method": false}, "notes_on_the_results": {"notes": ["The remaining notes are on the crystal's structure and ground state.", "The magnetic order is undecided, since the lowest states are too close to rank with confidence.", "The gap depends on the order: in r²SCAN+U and on the same k-points, another state, with opposed spins and no net moment, has a gap that is 0.15 eV wider."]}, "run_times": {"this_property": ["Our DFT code, r²SCAN+U single point with Bader charges (26 atoms, 90 k-points, spin-polarised): 49 s on 16 vCPUs (AMD EPYC)."]}}